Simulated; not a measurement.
{"formula": "Li3Ba2US6", "space_group": "C2/m", "property": "relaxed structure and formation energy", "method": {"name": "r²SCAN+rVV10", "program": "dft", "known_error": "On compounds of Pa to Cm in our tests, with or without rVV10, it missed over 50 measured formation enthalpies by 0.07 to 0.08 eV per atom and 147 volumes by 2.2% on average. Its competing phases and elements may have used any of our builds. Put on one zero, their energies agreed within 0.13 meV per atom in nine of ten, but about one magnetic run in fifty ended in another state."}, "notes": ["A learned potential took the relaxation's first steps, and DFT finished it. No distortion of lower symmetry was looked for, except any that an order of spins or orbitals brings, so the crystal may be unstable against one.", "The values with spin–orbit coupling rest on a further run, with no atom moved and the spins started along c. All the others leave it out. With Pa to Cm we haven't tested the coupling's effect on the formation energy against measurement, and it can differ much between functionals and between programs.", "The hull is built from a list of measured and predicted phases of these elements, in the same method. Most of those were relaxed by a learned potential and then loosely by DFT, which in a few left the potential's cell as it was.", "In our tests the cohesive energies of Th to Cm missed by up to 1 eV per atom.", "A label such as Li1 counts that element's sites, in the structure's order.", "The formation energy is relative to bcc Li, bcc Ba, α-U and orthorhombic S₈.", "Our list of phases has no other structure of this formula, so none was compared.", "A partly filled 5f shell has several states in r²SCAN, and a calculation can end in one that is up to 0.1 eV per atom above the lowest, with another gap and another ranking of the magnetic orders.", "The moments on uranium are the spins alone, without the orbital moment, which opposes the spin and is usually as large or larger. The real moments on uranium, and their order, may be quite different, or they may vanish.", "Uranium has no stable isotope, so this crystal is radioactive.", "Its gap is called direct or indirect in the zone of the magnetic cell, which is twice as large as the crystal's primitive cell and folds its bands. r²SCAN puts the filled 5f levels of uranium too high and the empty ones too low, so the real gap may be much wider than r²SCAN's.", "With spin–orbit coupling a gap in r²SCAN+rVV10 is usually too narrow, so it needn't be nearer the real one than the gap without.", "r²SCAN+rVV10 can choose the wrong magnetic order, or give one to a crystal that really has none."], "structure": {"cell": {"a": 7.198, "b": 13.659, "c": 6.373, "beta": 110.41}, "sites": [["Li", "2a", 0, 0, 0], ["Li", "4g", 0, 0.3918, 0], ["Ba", "4h", 0, 0.176, 0.5], ["U", "2d", 0, 0.5, 0.5], ["S", "4i", 0.2629, 0, 0.7315], ["S", "8j", 0.217, 0.3634, 0.7677]], "relaxed_in": "r²SCAN+rVV10", "before_relaxation": {"source": "a calculated one from the Alexandria database", "space_group": "C2/m", "cell": {"a": 7.243, "b": 13.786, "c": 6.461, "beta": 109.27}, "sites": [["Li", "2a", 0, 0, 0], ["Li", "4g", 0, 0.3951, 0], ["Ba", "4h", 0, 0.1754, 0.5], ["U", "2d", 0, 0.5, 0.5], ["S", "4i", 0.2618, 0, 0.7324], ["S", "8j", 0.2122, 0.3648, 0.7619]]}}, "values": {"formation_energy_eV_per_atom": -1.844, "energy_above_hull_meV_per_atom": 65, "cohesive_energy_eV_per_atom": 4.66, "band_gap_eV": 1.53, "gap_is_direct": true, "least_direct_gap_eV": 1.53, "density_g_per_cm3": 4.1, "volume_Å3_per_atom": 24.47, "magnetic_order": "antiferromagnetic", "kind_of_order_is_decided_in_this_method": true, "net_moment_μB_per_formula_unit": 0.0, "formation_energy_with_spin_orbit_eV_per_atom": -1.853, "band_gap_with_spin_orbit_eV": 1.28, "dimensions_of_bonding": 3, "is_polar": false, "nearest_neighbours_Å": {"Li–S": 2.45, "U–S": 2.62, "Ba–S": 3.1}, "neighbours": {"Li1": "6 S (4 at 2.78 and 2 at 2.96 Å) [LiS₆ octahedron, angles 79 to 101°]", "Li2": "4 S (2 at 2.45 and 2 at 2.53 Å) [LiS₄, with angles of 95, 96, 106 and 162°]", "Ba": "6 S (2 at 3.10, 2 at 3.13 and 2 at 3.17 Å) [BaS₆ octahedron, angles 72 to 105°]", "U": "6 S (2 at 2.62 and 4 at 2.64 Å) [US₆ octahedron]", "S1": "3 Li (2 at 2.45 and 1 at 2.96 Å), 1 U at 2.62 Å and 2 Ba at 3.10 Å", "S2": "2 Li at 2.53 and 2.78 Å, 1 U at 2.64 Å and 2 Ba at 3.13 and 3.17 Å"}, "shortest_distances_of_other_pairs_Å": {"Li–Li": 2.96, "Li–U": 3.51, "Li–Ba": 3.99}, "lowest_mixture_of_other_formulas": [{"formula": "LiBa3US6", "space_group": "R-3c", "share_of_atoms": 0.611, "formation_energy_eV_per_atom": -2.136, "structure_is_by_analogy": true}, {"formula": "Li3US4", "space_group": "P2/c", "share_of_atoms": 0.222, "formation_energy_eV_per_atom": -1.584, "structure_is_by_analogy": true}, {"formula": "Li2S", "space_group": "Fm-3m", "share_of_atoms": 0.167, "formation_energy_eV_per_atom": -1.511, "structure_is_from": "the Materials Project"}], "energy_above_that_mixture_meV_per_atom": 65}, "notes_on_the_results": {"notes": ["Through its 6 S, Li1 shares edges with 4 Li, 4 Ba and 2 U, and corners with 4 Ba and 2 U. Through its 4 S, Li2 shares edges with 3 Li and 2 U, and corners with 8 Ba. Through its 6 S, Ba shares edges with 2 Li, 3 Ba and 3 U, and corners with 10 Li. Through its 6 S, U shares edges with 6 Li and 6 Ba, and corners with 2 Li."]}, "run_times": {"relaxation_and_ground_state": ["The learned potential PET-OMat, first guess at the structure, which DFT may not use (12 atoms): 6 s on 4 vCPUs (AMD EPYC).", "r²SCAN+rVV10 single point, 7 runs (12 atoms): from 12 s (3×3×3 k-mesh, light settings) to 22 s (36 k-points, spin-polarised) on 4 vCPUs (Intel Xeon), summing to 1.9 min.", "r²SCAN+rVV10 single point, 8 runs (spin-polarised): from 7 s (24 atoms, 12 k-points, light settings) to 43 s (24 atoms, 80 k-points) on 16 vCPUs (Intel Xeon), summing to 2.3 min.", "r²SCAN+rVV10 relaxation (12 atoms, 36 k-points, spin-polarised, 8 steps): 2.0 min on 16 vCPUs (Intel Xeon).", "r²SCAN+rVV10 single point with band energies, 3 runs (24 atoms, spin-polarised): from 21 s (12 k-points, bands at 10 k-points) to 76 s (80 k-points, bands at 35 k-points) on 16 vCPUs (Intel Xeon), summing to 2.7 min.", "r²SCAN+rVV10+SOC single point with band energies, 2 runs (24 atoms, 12 k-points): 39 s (bands at 10 k-points) and 51 s (with a search for the band edges over many further k-points) on 16 vCPUs (Intel Xeon).", "Together these used 2.4 vCPU-hours."]}}